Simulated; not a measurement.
{"material": "amorphous Al₄₆Hf₃₁Si₁₈Ti₅ oxide", "family": "amorphous high-κ oxides", "design": {"base": "Al", "second": "Ti", "second_percent": 5, "third": "Hf", "third_percent": 31, "fourth": "Si", "fourth_percent": 18, "nitrogen": 0}, "nominal_atomic_percent": {"Al": 16.61, "Hf": 11.19, "O": 63.9, "Si": 6.5, "Ti": 1.81}, "method": "One cell of this glass, which learned potentials quenched from the melt and DFT then relaxed. One cell's values scatter about the glass's. Springs kept the hot anions from pairing. So fast a quench leaves more disorder than a real glass has, and the composition may really crystallise or unmix. VASP then calculated the cells in r²SCAN+rVV10 at one k-point, without spin. A cell counts as relaxed if no force is over 0.15 eV/Å. A learned potential proposes how the ions follow a strain or a field, and directions in which it slides are pinned. That can leave one cell's modulus a fifth too high. The moduli are Voigt's averages, an upper bound. Neighbours are counted within 1.32 times the cation's usual distance to its three nearest anions, and their means are over the cations. The mean bond length averages each kind of bond's median. The formation energy is from the elements' crystals and molecules, whose runs had their own cutoff and k-meshes, with no correction. The electrons' responses are plain r²SCAN's. The spectrum is of independent electrons on a finer mesh, with the empty bands raised by HSE06's shift. Tauc's line is fitted where α is 30,000 to 200,000 per cm, and no gap is given where it ends well below the cells' lowest transitions. The index is at 633 nm, from ε∞ in a finite field, with that spectrum's dispersion.", "check_against_measurements": {"summary": "Against measurements on dense films and bulk glasses of oxides and oxynitrides, this method's mean error, and its root-mean-square error in a change, were: density 1% low and 5% (45 cases); Young's modulus 18% low and 21% (29 cases); index 1% high and 3% (34 cases); dielectric constant κ 3% low and 37% (76 cases); Tauc gap 13% low and 23% (31 cases, and 1 with no value). Over amorphous materials of all sorts, they were 1% high and 2% for 50 bond lengths, and 1% high and 13% for 53 coordination numbers. No formation energy or thermal conductivity was compared.", "properties": {"density": {"bar": "met", "least_change_taken_as_resolved": "12%"}, "Young's modulus": {"bar": "missed, with an error in a change of 21% (23% among films), against a bar of 11% and 64% for predicting no change", "least_change_taken_as_resolved": "26%"}, "refractive index": {"bar": "missed, with an error in a change of 4.1% among films, against a bar of 3.5% and 19% for predicting no change", "least_change_taken_as_resolved": "7%"}, "dielectric constant κ": {"bar": "missed, with an error in a change of 37% (45% among films), against a bar of 15% and 90% for predicting no change", "least_change_taken_as_resolved": "57%"}, "Tauc gap": {"bar": "missed, with an error in a change of 23%, against a bar of 9% and 39% for predicting no change", "least_change_taken_as_resolved": "26%"}, "mean bond length": {"bar": "missed, with an error in a change of 2.7% among films, against a bar of 2% and 22% for predicting no change", "least_change_taken_as_resolved": "4%"}, "mean coordination number": {"bar": "missed, with an error in a change of 13% (15% among films), against a bar of 10% and 69% for predicting no change", "least_change_taken_as_resolved": "17%"}}}, "atoms_in_the_cell": {"Al": 16, "Hf": 11, "O": 62, "Si": 6, "Ti": 2}, "density_g_per_cm3": 5.176, "youngs_modulus_gpa": 136.7, "mean_coordination": 5.114, "mean_bond_length_angstrom": 1.91, "formation_energy_ev_per_atom": -3.322, "bulk_modulus_gpa": 103.878, "shear_modulus_gpa": 53.37, "failures": [], "structure_from_the_learned_potential": {"cubic_cell_side_angstrom": 10.558, "positions_angstrom": {"Al": [[7.349, 1.759, 2.544], [2.513, 7.024, 6.868], [10.515, 5.43, 1.57], [5.033, 7.669, 0.134], [0.684, 10.395, 10.142], [5.395, 5.637, 6.345], [9.771, 8.048, 7.112], [6.973, 5.733, 9.021], [0.04, 2.136, 7.881], [1.843, 7.254, 9.855], [7.971, 1.866, 5.476], [4.387, 1.632, 2.276], [7.469, 3.443, 7.751], [9.334, 9.915, 1.515], [5.589, 2.99, 4.745], [4.679, 1.873, 7.318]], "Hf": [[3.528, 5.393, 1.452], [10.246, 5.468, 8.913], [1.627, 9.947, 7.53], [5.981, 6.334, 3.498], [5.162, 3.266, 10.322], [2.16, 6.913, 3.835], [9.958, 10.42, 5.184], [2.419, 1.635, 4.963], [8.062, 8.717, 9.615], [2.826, 4.284, 8.102], [8.201, 1.513, 10.255]], "O": [[9.939, 6.177, 6.873], [9.186, 8.409, 5.395], [1.712, 5.583, 2.283], [7.779, 8.43, 7.403], [9.778, 6.934, 2.086], [9.574, 7.489, 8.937], [7.362, 2.967, 1.155], [5.503, 9.56, 5.856], [4.773, 1.35, 0.16], [3.389, 4.452, 10.112], [10.107, 9.881, 7.242], [0.819, 3.804, 8.072], [9.074, 5.02, 0.42], [4.662, 0.421, 8.266], [9.611, 9.525, 3.232], [4.733, 9.324, 10.442], [0.09, 6.711, 4.33], [1.466, 8.958, 9.48], [1.772, 6.244, 8.372], [5.919, 0.884, 2.421], [6.3, 4.898, 7.618], [6.451, 7.33, 9.557], [8.754, 2.51, 6.938], [3.211, 2.647, 6.557], [0.739, 6.031, 0.014], [10.064, 4.247, 5.148], [4.4, 3.471, 1.709], [3.853, 5.747, 7.127], [5.284, 6.721, 1.594], [0.673, 10.292, 1.358], [6.147, 2.366, 6.374], [1.224, 0.925, 8.88], [3.434, 8.522, 7.588], [8.411, 4.796, 8.563], [7.95, 0.105, 5.419], [1.207, 0.055, 4.075], [5.59, 4.711, 4.867], [6.471, 4.926, 10.534], [8.625, 0.948, 1.662], [9.536, 1.849, 4.356], [1.073, 8.153, 6.684], [7.306, 7.864, 3.718], [4.455, 3.135, 8.488], [1.785, 5.696, 5.699], [3.366, 7.864, 5.259], [1.395, 2.92, 3.946], [0.779, 1.248, 6.375], [6.9, 10.509, 9.626], [8.18, 8.671, 0.986], [9.472, 10.276, 10.125], [3.896, 6.005, 3.426], [7.167, 2.613, 4.069], [6.83, 2.578, 9.158], [2.951, 0.627, 2.338], [4.218, 2.148, 4.087], [7.31, 5.205, 2.546], [2.126, 8.561, 2.732], [10.016, 3.946, 2.519], [6.095, 7.048, 5.627], [9.658, 2.319, 9.389], [3.374, 7.002, 0.08], [3.064, 10.438, 6.033]], "Si": [[4.009, 9.094, 6.152], [0.153, 5.648, 5.563], [7.68, 4.596, 1.113], [1.78, 10.133, 2.607], [10.374, 3.223, 3.901], [5.227, 0.096, 9.747]], "Ti": [[7.156, 8.686, 5.737], [9.154, 7.765, 3.475]]}}, "structure_relaxed_by_dft": {"cubic_cell_side_angstrom": 10.541, "positions_angstrom": {"Al": [[7.349, 1.748, 2.543], [2.51, 7.017, 6.858], [10.509, 5.426, 1.574], [5.034, 7.661, 0.143], [0.682, 10.382, 10.128], [5.392, 5.63, 6.337], [9.755, 8.033, 7.109], [6.96, 5.73, 9.009], [0.039, 2.135, 7.86], [1.851, 7.244, 9.841], [7.929, 1.854, 5.474], [4.399, 1.608, 2.241], [7.469, 3.442, 7.75], [9.313, 9.893, 1.509], [5.576, 2.99, 4.723], [4.659, 1.868, 7.295]], "Hf": [[3.526, 5.377, 1.447], [10.23, 5.456, 8.916], [1.629, 9.936, 7.52], [5.974, 6.333, 3.499], [5.151, 3.272, 10.296], [2.159, 6.877, 3.842], [9.945, 10.401, 5.18], [2.426, 1.623, 4.925], [8.056, 8.715, 9.583], [2.821, 4.277, 8.071], [8.189, 1.514, 10.241]], "O": [[9.914, 6.168, 6.87], [9.18, 8.392, 5.391], [1.709, 5.56, 2.286], [7.768, 8.429, 7.389], [9.767, 6.938, 2.073], [9.569, 7.479, 8.927], [7.351, 2.96, 1.157], [5.499, 9.557, 5.839], [4.76, 1.351, 0.18], [3.379, 4.443, 10.095], [10.086, 9.866, 7.245], [0.812, 3.803, 8.05], [9.065, 5.028, 0.419], [4.635, 0.427, 8.26], [9.584, 9.507, 3.227], [4.718, 9.313, 10.441], [0.079, 6.68, 4.318], [1.466, 8.945, 9.469], [1.767, 6.241, 8.358], [5.929, 0.853, 2.428], [6.287, 4.882, 7.609], [6.443, 7.326, 9.543], [8.734, 2.494, 6.926], [3.196, 2.651, 6.528], [0.752, 6.029, 0.025], [10.033, 4.23, 5.144], [4.404, 3.459, 1.709], [3.85, 5.75, 7.115], [5.287, 6.722, 1.603], [0.668, 10.264, 1.358], [6.132, 2.35, 6.351], [1.218, 0.932, 8.871], [3.429, 8.517, 7.579], [8.396, 4.796, 8.55], [7.929, 0.093, 5.407], [1.198, 0.041, 4.068], [5.58, 4.708, 4.858], [6.462, 4.924, 10.525], [8.632, 0.954, 1.662], [9.509, 1.833, 4.348], [1.072, 8.147, 6.671], [7.293, 7.881, 3.722], [4.442, 3.129, 8.462], [1.778, 5.68, 5.701], [3.357, 7.851, 5.254], [1.379, 2.906, 3.928], [0.783, 1.236, 6.36], [6.883, 10.503, 9.607], [8.149, 8.664, 0.975], [9.456, 10.267, 10.101], [3.894, 5.99, 3.423], [7.157, 2.619, 4.056], [6.816, 2.58, 9.147], [2.956, 0.607, 2.351], [4.219, 2.134, 4.064], [7.307, 5.201, 2.557], [2.111, 8.523, 2.729], [9.984, 3.942, 2.509], [6.095, 7.04, 5.629], [9.637, 2.335, 9.368], [3.385, 6.985, 0.073], [3.066, 10.431, 6.016]], "Si": [[4.009, 9.085, 6.14], [0.141, 5.629, 5.562], [7.672, 4.59, 1.119], [1.775, 10.097, 2.602], [10.34, 3.209, 3.891], [5.214, 0.099, 9.738]], "Ti": [[7.152, 8.683, 5.71], [9.14, 7.751, 3.475]]}}, "run_times": ["melt and quench on the learned potential PET-MAD-S 1.6 (with VASP's single points, to correct its pressure), 6 runs (97 to 102 atoms): 3,020 to 7,319 s each on 4 vCPUs (AMD EPYC, Intel Xeon).", "r²SCAN+rVV10 relaxation in VASP, 6 runs (97 to 102 atoms): 266 to 1,502 s each on 16 vCPUs (AMD EPYC, Intel Xeon).", "r²SCAN response to a field in VASP, 4 runs (97 to 102 atoms): 1,308 to 2,077 s each on 16 vCPUs (AMD EPYC).", "r²SCAN+rVV10 force constants in VASP, 4 runs (97 to 102 atoms): 507 to 1,173 s each on 16 vCPUs (AMD EPYC, Intel Xeon).", "r²SCAN+rVV10 elastic constants in VASP, 6 runs (97 to 102 atoms): 657 to 1,997 s each on 16 vCPUs (AMD EPYC, Intel Xeon).", "HSE06 levels in VASP, 4 runs (97 to 102 atoms): 182 to 725 s each on 16 vCPUs (AMD EPYC).", "r²SCAN optical spectrum in VASP, 4 runs (97 to 102 atoms): 647 to 880 s each on 16 vCPUs (AMD EPYC)."]}